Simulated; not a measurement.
{"formula": "MgCdZn2Te4", "space_group": "I-42m", "property": "orbital make-up of the electronic states", "method": {"name": "r²SCAN+rVV10, with Löwdin's projections of the states", "program": "our DFT code", "known_error": "In our tests on 61 crystals, our DFT code and VASP agreed within 0.05 eV on a centre and 1 point on a share nine times in ten, but another choice of orbitals often changes a share by 10 to 60% of itself, and typically moves a centre by 0.1 eV, or by 0.3 for an early metal's d and 0.7 for a metal's p."}, "notes": ["Our DFT code projects the states on free atoms' orbitals, made orthogonal by Löwdin's method, and our own script averages over energy, so counts and shares are approximate.", "A shell's centre is the mean energy of the middle 80% of its filled states, over all its element's atoms, and its marks are the means around their 10% and 90% points. Its count includes its share of the bonds, so a formally empty shell has one too.", "In our tests against measurement (in arXiv:1505.05245 and arXiv:2007.11150), r²SCAN put the d states of Zn and Cd 1.6 to 3.2 eV too high.", "Energies are from the valence-band top, and states are counted down to −17 eV. A shell may have gaps between its marks, so its centre is a mean and needn't be a level. Weight in a distant band can pull a mark far out, and the centre too.", "The shares of the highest filled and the lowest empty state are means over any states that are degenerate with them. Those within 0.3 eV can differ, since a flatter band nearby can outweigh that state.", "These states are calculated without spin–orbit coupling, which would split Te 5p.", "The remaining notes are on the crystal's structure and ground state.", "The gap in r²SCAN+rVV10 is typically 20 to 30% too narrow, by our tests.", "With spin–orbit coupling a gap in r²SCAN+rVV10 is usually too narrow, so it needn't be nearer the real one than the gap without."], "caution": "Some of these results are doubtful; see the notes after them.", "structure": {"cell": {"a": 6.248, "c": 12.686}, "sites": [["Mg", "2a", 0, 0, 0], ["Cd", "2b", 0, 0, 0.5], ["Zn", "4d", 0, 0.5, 0.25], ["Te", "8i", 0.2469, 0.2469, 0.134]], "relaxed_in": "r²SCAN+rVV10", "starting_structure": "a calculated one from the Alexandria database"}, "values": {"filled_shells": {"Cd 4d": {"electrons_per_atom": 10.0, "centre_eV": -8.22, "lower_mark_eV": -8.4, "upper_mark_eV": -8.2}, "Zn 3d": {"electrons_per_atom": 10.0, "centre_eV": -6.68, "lower_mark_eV": -6.8, "upper_mark_eV": -6.6}, "Te 5s": {"electrons_per_atom": 1.9, "centre_eV": -10.8, "lower_mark_eV": -11.2, "upper_mark_eV": -8.1}, "Te 5p": {"electrons_per_atom": 5.1, "centre_eV": -2.06, "lower_mark_eV": -4.4, "upper_mark_eV": -0.7}}, "shares_within_0.3_eV_of_the_valence_band_top_percent": {"Te 5p": 93, "Zn 3d": 2, "Cd 4d": 1, "the rest": 3}, "shares_within_0.3_eV_of_the_conduction_band_bottom_percent": {"Te 5s": 25, "Te 5p": 12, "the rest": 64}, "shares_of_the_highest_filled_state_percent": {"Te 5p": 94, "Zn 3d": 2, "Cd 4d": 1, "the rest": 2}, "shares_of_the_lowest_empty_state_percent": {"Te 5s": 29, "Te 5p": 4, "the rest": 68}}, "ground_state": {"method": "r²SCAN+rVV10", "program": "our DFT code", "energy_above_hull_meV_per_atom": 17, "magnetic_order": "none"}, "notes_on_the_results": {"notes": ["The rest of the states lies in shells that aren't named, such as most elements' outer s, or in no orbital, as between the atoms. At the conduction-band bottom it is so large that the named shells are a poor description. Most metals' empty p shells aren't projected on, so their neighbours' counts and shares take in part of that weight."]}, "run_times": {"this_property": ["Our DFT code, r²SCAN+rVV10 single point with density of states (8 atoms, 5×5×5 k-mesh, 10×10×10 k-mesh for the density of states): 27 s on 16 vCPUs (Intel Xeon)."]}}